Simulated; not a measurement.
{"formula": "Zr3PdPt2Zn3", "space_group": "P-62m", "property": "electric field gradients and quadrupole couplings", "method": {"name": "r²SCAN", "program": "our DFT code", "known_error": "These runs use's own PAW data, which differ from the ground state's."}, "notes": ["The gradients are for atoms at rest. Vzz is the tensor's principal value of largest size. A coupling is the size of eQVzz/h, for the isotope's tabulated quadrupole moment Q (Stone, IAEA, INDC(NDS)-0833, 2021).", "Spin–orbit coupling is left out, which can move the gradients at and beside Pt. In our tests it moved some heavy elements' by next to nothing, and Bi's in Bi₂Se₃ by over half.", "We haven't compared a gradient at Pt with measurement, so the known error doesn't cover it."], "caution": "Some of these results are doubtful; see the notes after them.", "structure": {"cell": {"a": 7.186, "c": 3.488}, "sites": [["Zr", "3f", 0.4021, 0, 0], ["Pd", "1a", 0, 0, 0], ["Pt", "2d", "1/3", "2/3", 0.5], ["Zn", "3g", 0.7359, 0, 0.5]], "relaxed_in": "r²SCAN", "starting_structure": "a calculated one from the Open Quantum Materials Database"}, "values": {"sites": {"Zr": {"Vzz_1e21_V_per_m2": 4.0, "asymmetry": 0.98, "isotope": "91Zr", "quadrupole_coupling_size_MHz": 17.0, "highest_NQR_line_MHz": 4.52}, "Pd": {"Vzz_1e21_V_per_m2": 2.85, "asymmetry": 0.0, "isotope": "105Pd", "quadrupole_coupling_size_MHz": 45.4, "highest_NQR_line_MHz": 13.6}, "Pt": {"Vzz_1e21_V_per_m2": 34.5, "asymmetry": 0.0, "Vzz_axis": "along c"}, "Zn": {"Vzz_1e21_V_per_m2": 1.5, "asymmetry": 0.69, "isotope": "67Zn", "quadrupole_coupling_size_MHz": 4.44, "highest_NQR_line_MHz": 1.24}}}, "ground_state": {"method": "r²SCAN", "program": "our DFT code", "energy_above_hull_meV_per_atom": 0, "magnetic_order": "none"}, "notes_on_the_results": {"notes": ["By Löwdin's projections in our DFT code, Pt's d orbitals hold 8.96 electrons, and dxy + dx²−y² − (dxz + dyz)/2 − dz² is +0.02, with z along the axis of Vzz. These counts move charge from anions to cations, so they compare only between sites with like neighbours, and to about 0.03 electron. A positive imbalance makes Vzz more positive, but uneven p orbitals, which aren't counted, often outweigh it.", "The gradient at Pd and Pt is what is left of large parts that cancel. In our repeats of gradients over 0.3 × 10²¹ V/m² that passed our other checks, our DFT code's and VASP's sizes differed by over a quarter at 3 of 36 sites of Pd.", "At Zr, Pd and Zn, a coarser mesh of k-points may change the gradient by up to a quarter, or by 0.04 × 10²¹ V/m² where it is small.", "Where the asymmetry is near 1, Vzz's sign and axis say little."]}, "run_times": {"this_property": ["Our DFT code, r²SCAN single point with electric field gradients (9 atoms, 3,312 k-points): 45 s on 4 vCPUs (AMD EPYC).", "Our DFT code, r²SCAN single point with electric field gradients on a coarser k-mesh as a check (9 atoms, 1,458 k-points): 82 s on 4 vCPUs (Intel Xeon).", "Our DFT code, r²SCAN single point (9 atoms, 686 k-points): 33 s on 4 vCPUs (AMD EPYC).", "Together these used 11 vCPU-minutes."]}}